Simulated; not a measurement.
{"formula": "CeIr2Zn20", "space_group": "Fd-3m", "property": "magnetic ground state among collinear orders", "method": {"name": "r²SCAN", "program": "dft", "known_error": "On compounds of Ce, Yb and the actinides in our tests, it told rightly whether a magnet has a net moment or is an antiferromagnet in 29 of 41, and gave moments to 30 of 43 that have no magnetic order. Its competing phases and elements may have used any of our builds. Put on one zero, their energies agreed within 0.13 meV per atom in nine of ten, but about one magnetic run in fifty ended in another state."}, "notes": ["The moments are spins alone, and a site's is that within a sphere whose radius is about 0.4 of its atom's shortest bond.", "The values with spin–orbit coupling rest on a further run, with no atom moved and the spins started along c. All the others leave it out. A small change in Ce's spin doesn't show that the coupling matters little.", "The polarisation is averaged over about 0.1 eV.", "r²SCAN leaves the 4f electron of trivalent Ce at the Fermi level, which can make an insulator a metal. A partly filled 4f shell has several states in r²SCAN, and a calculation can end in one that is up to 0.1 eV per atom above the lowest.", "r²SCAN can give a metal moments that are too large, or that the real one lacks, and can choose the wrong order.", "The moment on Ce is the spin alone, without the orbital moment, which opposes the spin and is usually larger."], "caution": "Some of these results are doubtful; see the notes after them.", "values": {"magnetic_order": "ferromagnetic", "kind_of_order_is_decided_in_this_method": false, "net_moment_μB_per_formula_unit": 0.85, "magnetisation_T": 0.028, "site_moments_μB": {"Ce": 0.78}, "spin_polarisation_at_fermi_level_percent": 38, "with_spin_orbit": {"sizes_of_spin_moments_μB": {"Ce": 0.29}, "net_spin_moment_μB_per_formula_unit": 0.26}, "without_it_on_the_same_k_points": {"sizes_of_spin_moments_μB": {"Ce": 0.69}, "net_spin_moment_μB_per_formula_unit": 0.6}, "list_of_orders": [{"order": "parallel spins", "energy_meV_per_magnetic_atom": 0}, {"order": "spins opposed in half of the Ce–Ce pairs at 6.12 Å", "energy_meV_per_magnetic_atom": 0.6}, {"order": "spins opposed in 1/4 of the Ce–Ce pairs at 6.12 Å", "energy_meV_per_magnetic_atom": 0.8}, {"order": "spins opposed in all of the Ce–Ce pairs at 6.12 Å", "energy_meV_per_magnetic_atom": 1.9}]}, "structure": {"origin_choice": 2, "cell": {"a": 14.134}, "sites": [["Ce", "8a", 0.125, 0.125, 0.125], ["Ir", "16d", 0.5, 0.5, 0.5], ["Zn", "16c", 0, 0, 0], ["Zn", "48f", 0.4864, 0.125, 0.125], ["Zn", "96g", 0.0596, 0.0596, 0.3242]], "relaxed_in": "r²SCAN", "starting_structure": "a calculated one from the Materials Project"}, "ground_state": {"method": "r²SCAN", "program": "dft", "energy_above_hull_meV_per_atom": 9}, "notes_on_the_results": {"notes": ["By their coarse meshes of k-points, the list's energies can be several meV off.", "The magnetic order is undecided, since the lowest states are too close to rank with confidence. One of them has opposed spins and no net moment, and the values are for another.", "This is the lowest state found from six collinear starts. The list's distances and energies, per Ce, are from rougher runs with fewer k-points, on the structure relaxed from parallel spins. With the full k-points, and relaxed only where that promised a gain, the best other state lies 2.0 meV per Ce higher. The list leaves out further states, from +3.3 up.", "Spin–orbit coupling takes the ground state's density of states at the Fermi level from 0.34 to 0.41 per eV per atom."]}}